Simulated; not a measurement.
{"material": "amorphous Ta₀.₈Nb₀.₂O₂.₅ on GaN", "family": "amorphous insulators on GaN and silicon carbide", "design": {"channel": "GaN", "host": "Ta", "guest": "Nb", "share": 0.2, "nitrogen": 0}, "what": "one cell of amorphous Ta₀.₈Nb₀.₂O₂.₅", "formula": "Nb6Ta24O75", "method": "Quenched from the melt with the learned potential PET-MAD, which also gave the vibrations, and relaxed with its cell in r²SCAN (our DFT code). The gap with vibrations is from one snapshot, so its difference from the gap at rest is noisy. A gap is at Γ. It passes over one filled level for every 20 anions, and up to as many empty ones that are spread over fewer than ten atoms. The optical permittivity is from r²SCAN in VASP.", "check_against_measurements": {"summary": "Barriers for holes were compared with 18 photoemission values from three groups, mostly of simple oxides on GaN. A change of insulator within one group's values was 0.63 eV off, against 1.03 eV for predicting no change, but among the metal oxides alone it was hardly better than predicting no change. Barriers for electrons failed the same check (1.6 eV off, no better than no change), and oxynitrides, the interface's own dipole and the other properties are unchecked.", "properties": {"barrier for holes": {"bar": "missed, with an error in a change of 0.63 eV, where 0.5 was allowed and predicting no change gives 1.03", "least_change_taken_as_resolved": "0.65 eV"}}, "failed": {"barrier for electrons": "an error in a change of 1.63 eV, against a bar of 0.50 and 1.60 for predicting no change"}}, "known_limit": "Against 12 measured cases on GaN and SiC, ten of this method's conduction edges were within about 0.8 eV, as often high as low. MgO's was about 3 eV too low, and that of an oxide of Al and Ti 1.5 eV too high. So a change in the barrier for electrons between insulators was no better than predicting none.", "caveats": ["By our own rule, a cell is partly crystallised if its cations' strongest Bragg peak is over half a perfect crystal's. Glassy ones have 0.15 to 0.4 of it, and some lie between.", "The hybrid's gaps of these glasses can miss those of real films by about 2 eV either way. Silica's is 9.9 eV against a measured 8.9 (Afanas'ev and Stesmans, 2000), and MgO's barriers on GaN are 2.3 eV for holes and 0.1 for electrons, against a measured 1.2 and 2.8 (Supardan and colleagues, 2019)."], "quench_ps": 13.8, "partly_crystallised": false, "density_g_cm3": 6.134, "optical_permittivity_zz": 3.854, "gap_ev": {"r2scan": 3.742, "hse06": 4.793, "dielectric_dependent_pbe0": 5.648, "dielectric_dependent_pbe0_with_vibrations": 5.521}, "cations": {"Nb": {"anions_around": 5.5, "median_bond_angstrom": 1.976}, "Ta": {"anions_around": 5.542, "median_bond_angstrom": 1.948}}, "largest_force_left_ev_angstrom": 0.027, "structure_from_learned_potential": {"lattice_angstrom": [[11.863, 0.0, 0.0], [0.0, 11.863, 0.0], [0.0, 0.0, 11.863]], "sites_fractional": [["O", 0.2512, 0.7638, 0.5707], ["O", 0.8644, 0.9229, 0.5859], ["O", 0.1609, 0.0155, 0.6988], ["O", 0.1163, 0.2509, 0.0978], ["O", 0.4142, 0.9255, 0.1558], ["O", 0.6532, 0.0176, 0.5415], ["O", 0.9385, 0.0888, 0.7493], ["O", 0.6834, 0.4252, 0.2354], ["Ta", 0.3698, 0.9121, 0.3328], ["O", 0.4502, 0.4202, 0.3294], ["Ta", 0.7909, 0.9574, 0.4517], ["O", 0.2882, 0.2339, 0.6894], ["O", 0.8945, 0.5337, 0.1811], ["Ta", 0.9254, 0.5885, 0.0271], ["O", 0.0626, 0.2992, 0.4343], ["O", 0.7812, 0.2859, 0.8493], ["Ta", 0.631, 0.1612, 0.591], ["O", 0.9818, 0.1132, 0.525], ["O", 0.821, 0.4768, 0.9569], ["O", 0.5351, 0.1805, 0.7205], ["Ta", 0.1699, 0.1244, 0.1997], ["Ta", 0.1755, 0.7649, 0.1281], ["Ta", 0.6962, 0.7436, 0.8892], ["O", 0.5675, 0.2401, 0.2264], ["O", 0.6606, 0.589, 0.8587], ["O", 0.3172, 0.8222, 0.759], ["Ta", 0.5029, 0.1027, 0.1888], ["O", 0.1203, 0.4983, 0.4633], ["O", 0.8863, 0.5111, 0.4645], ["O", 0.2508, 0.8149, 0.2749], ["Nb", 0.2593, 0.9126, 0.624], ["O", 0.5609, 0.7716, 0.7708], ["O", 0.2968, 0.5532, 0.604], ["O", 0.497, 0.0669, 0.0251], ["O", 0.9879, 0.6402, 0.8706], ["O", 0.064, 0.6303, 0.6243], ["Nb", 0.4316, 0.7654, 0.8495], ["O", 0.1305, 0.4183, 0.6821], ["O", 0.1704, 0.0315, 0.0689], ["Nb", 0.0066, 0.4828, 0.5822], ["O", 0.0387, 0.4616, 0.0078], ["O", 0.7366, 0.6284, 0.3233], ["O", 0.2621, 0.3789, 0.9374], ["O", 0.3893, 0.0081, 0.6736], ["Ta", 0.0823, 0.8777, 0.354], ["Ta", 0.6981, 0.4343, 0.8646], ["Nb", 0.2049, 0.3533, 0.3842], ["O", 0.7042, 0.8442, 0.3923], ["O", 0.8764, 0.5653, 0.6678], ["O", 0.931, 0.9191, 0.3727], ["Ta", 0.2845, 0.4064, 0.656], ["O", 0.69, 0.9051, 0.9443], ["Ta", 0.3835, 0.1362, 0.7557], ["Ta", 0.1126, 0.3359, 0.9692], ["O", 0.0575, 0.8526, 0.1975], ["O", 0.3179, 0.103, 0.896], ["O", 0.4081, 0.4667, 0.0917], ["O", 0.019, 0.8455, 0.7202], ["O", 0.3891, 0.6101, 0.8946], ["O", 0.6855, 0.4373, 0.4461], ["O", 0.4463, 0.0559, 0.3296], ["O", 0.5775, 0.2459, 0.4701], ["Ta", 0.5733, 0.907, 0.0484], ["Nb", 0.7398, 0.5199, 0.5776], ["O", 0.9286, 0.3514, 0.6434], ["O", 0.1878, 0.0066, 0.3095], ["O", 0.8653, 0.3278, 0.334], ["O", 0.685, 0.4314, 0.7027], ["O", 0.6662, 0.6432, 0.5699], ["O", 0.0223, 0.2742, 0.8539], ["Ta", 0.4063, 0.4594, 0.932], ["O", 0.3277, 0.9443, 0.4813], ["O", 0.0153, 0.139, 0.2648], ["O", 0.5523, 0.747, 0.9853], ["O", 0.3069, 0.3516, 0.5047], ["O", 0.1106, 0.9251, 0.5184], ["O", 0.7703, 0.2019, 0.6378], ["O", 0.0947, 0.7269, 0.4037], ["Ta", 0.2089, 0.6393, 0.4883], ["O", 0.3153, 0.6168, 0.3782], ["O", 0.8074, 0.6966, 0.9997], ["Ta", 0.3253, 0.0007, 0.0249], ["O", 0.4373, 0.9064, 0.9325], ["Ta", 0.8949, 0.2411, 0.7526], ["O", 0.641, 0.802, 0.1653], ["O", 0.8004, 0.1082, 0.3917], ["O", 0.2468, 0.845, 0.0148], ["O", 0.8063, 0.7579, 0.772], ["O", 0.2429, 0.225, 0.3063], ["Ta", 0.8128, 0.4846, 0.3084], ["Ta", 0.3686, 0.5457, 0.2323], ["Ta", 0.6187, 0.7345, 0.2992], ["Ta", 0.0084, 0.9939, 0.6354], ["O", 0.5079, 0.6238, 0.2511], ["Nb", 0.584, 0.3522, 0.3404], ["O", 0.5573, 0.3957, 0.9294], ["O", 0.233, 0.4486, 0.2636], ["O", 0.6282, 0.009, 0.172], ["O", 0.0559, 0.6742, 0.0747], ["O", 0.3946, 0.4141, 0.7713], ["Ta", 0.9535, 0.7037, 0.7365], ["O", 0.3355, 0.1267, 0.1405], ["Ta", 0.9397, 0.1963, 0.3876], ["O", 0.4854, 0.8137, 0.3619], ["O", 0.2806, 0.6434, 0.1439]]}, "structure_after_r2scan": {"lattice_angstrom": [[11.518, 0.119, -0.236], [0.119, 12.373, 0.29], [-0.236, 0.29, 11.601]], "sites_fractional": [["O", 0.2617, 0.7668, 0.5599], ["O", 0.8633, 0.934, 0.5825], ["O", 0.1631, 0.0132, 0.7048], ["O", 0.1266, 0.2576, 0.0993], ["O", 0.412, 0.9197, 0.1666], ["O", 0.6504, 0.0223, 0.5336], ["O", 0.9376, 0.0944, 0.7537], ["O", 0.6757, 0.4275, 0.2199], ["Ta", 0.3758, 0.9051, 0.3404], ["O", 0.4399, 0.4043, 0.3148], ["Ta", 0.7837, 0.9607, 0.443], ["O", 0.2791, 0.2395, 0.6861], ["O", 0.9058, 0.5163, 0.1755], ["Ta", 0.9405, 0.5833, 0.0247], ["O", 0.0666, 0.3007, 0.42], ["O", 0.7778, 0.296, 0.8405], ["Ta", 0.6275, 0.1577, 0.586], ["O", 0.9892, 0.1199, 0.5293], ["O", 0.8355, 0.4791, 0.9434], ["O", 0.5312, 0.1731, 0.7159], ["Ta", 0.177, 0.1284, 0.204], ["Ta", 0.1718, 0.774, 0.1336], ["Ta", 0.696, 0.7407, 0.8913], ["O", 0.5759, 0.2269, 0.2226], ["O", 0.6589, 0.5938, 0.8559], ["O", 0.3049, 0.8199, 0.7641], ["Ta", 0.5181, 0.0895, 0.1942], ["O", 0.1127, 0.5009, 0.4712], ["O", 0.8802, 0.5017, 0.4609], ["O", 0.2468, 0.8146, 0.2863], ["Nb", 0.2569, 0.909, 0.6227], ["O", 0.5528, 0.7773, 0.7722], ["O", 0.2958, 0.5549, 0.6128], ["O", 0.5015, 0.0488, 0.0295], ["O", 0.9929, 0.6442, 0.8661], ["O", 0.0673, 0.636, 0.6264], ["Nb", 0.4276, 0.7607, 0.858], ["O", 0.1307, 0.4279, 0.6998], ["O", 0.168, 0.0452, 0.0702], ["Nb", 0.006, 0.4922, 0.5901], ["O", 0.0599, 0.4685, 0.0], ["O", 0.7481, 0.6196, 0.311], ["O", 0.2771, 0.3713, 0.9338], ["O", 0.3824, 0.008, 0.6777], ["Ta", 0.0799, 0.8805, 0.3546], ["Ta", 0.7026, 0.4459, 0.8575], ["Nb", 0.2096, 0.3529, 0.3771], ["O", 0.7085, 0.837, 0.4008], ["O", 0.8677, 0.5827, 0.6506], ["O", 0.9263, 0.9285, 0.365], ["Ta", 0.287, 0.4086, 0.6595], ["O", 0.6924, 0.8889, 0.9561], ["Ta", 0.3758, 0.1338, 0.7505], ["Ta", 0.1225, 0.3399, 0.9652], ["O", 0.0493, 0.8586, 0.194], ["O", 0.3194, 0.1019, 0.8968], ["O", 0.4053, 0.481, 0.092], ["O", 0.0185, 0.8472, 0.7223], ["O", 0.3896, 0.6066, 0.8834], ["O", 0.676, 0.4321, 0.4382], ["O", 0.4698, 0.036, 0.3374], ["O", 0.5718, 0.2448, 0.4618], ["Ta", 0.5743, 0.892, 0.061], ["Nb", 0.7299, 0.527, 0.5544], ["O", 0.9261, 0.3608, 0.6457], ["O", 0.191, 0.0043, 0.3097], ["O", 0.8533, 0.3231, 0.3346], ["O", 0.6794, 0.4541, 0.6901], ["O", 0.6426, 0.6431, 0.511], ["O", 0.0247, 0.2746, 0.8561], ["Ta", 0.4145, 0.4623, 0.934], ["O", 0.3315, 0.9483, 0.4855], ["O", 0.0181, 0.1444, 0.2631], ["O", 0.5538, 0.7374, 0.9911], ["O", 0.3126, 0.3655, 0.5055], ["O", 0.1065, 0.9265, 0.5225], ["O", 0.7697, 0.2053, 0.6299], ["O", 0.0815, 0.7343, 0.4087], ["Ta", 0.2041, 0.6434, 0.4965], ["O", 0.3001, 0.6088, 0.3792], ["O", 0.8128, 0.6853, 0.002], ["Ta", 0.3232, 0.0005, 0.0286], ["O", 0.4301, 0.8946, 0.945], ["Ta", 0.8932, 0.2463, 0.7511], ["O", 0.6176, 0.7891, 0.1891], ["O", 0.7999, 0.1094, 0.3808], ["O", 0.2309, 0.8601, 0.0182], ["O", 0.8006, 0.7601, 0.7677], ["O", 0.2548, 0.2273, 0.3086], ["Ta", 0.8118, 0.4764, 0.2976], ["Ta", 0.3635, 0.55, 0.2379], ["Ta", 0.6202, 0.7172, 0.3322], ["Ta", 0.0065, 0.0018, 0.6467], ["O", 0.5072, 0.6104, 0.2829], ["Nb", 0.5822, 0.345, 0.325], ["O", 0.5709, 0.4045, 0.941], ["O", 0.2218, 0.4549, 0.2559], ["O", 0.6431, 0.9919, 0.1798], ["O", 0.0578, 0.6746, 0.085], ["O", 0.4091, 0.4119, 0.7686], ["Ta", 0.9519, 0.7114, 0.729], ["O", 0.3457, 0.1186, 0.146], ["Ta", 0.9389, 0.1956, 0.385], ["O", 0.4801, 0.7986, 0.3849], ["O", 0.2923, 0.6613, 0.144]]}, "run_times": ["r²SCAN and HSE06 on the channel's crystal in our DFT code (4 atoms): 11 s on 16 vCPUs (Intel Xeon).", "melt, quench and vibrations of the glass with PET-MAD, 6 runs (105 atoms): 1,730 to 3,274 s each on 4 vCPUs (AMD EPYC).", "r²SCAN relaxation of the glass in our DFT code, 6 runs (105 atoms): 394 to 1,027 s each on 16 vCPUs (Intel Xeon).", "levels of the glass in our DFT code, once with HSE06 and twice with dielectric-dependent PBE0, 6 runs (105 atoms): 296 to 383 s each on 16 vCPUs (AMD EPYC).", "melt and quench of the insulator on the channel with PET-MAD, 10 runs (282 atoms): 1,090 to 1,834 s each on 16 vCPUs (AMD EPYC, Intel Xeon).", "r²SCAN relaxation of the stack in our DFT code, 10 runs (372 atoms): 410 to 1,244 s each on 16 vCPUs (AMD EPYC, Intel Xeon)."]}